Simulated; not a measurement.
{"film": "Ir", "face": "Ir(100)", "precursor": "Ir(cod)Cp", "co_reactants": ["CH3OH"], "abbreviations": {"cod": "1,5-cyclooctadiene, C8H12", "CpH": "cyclopentadiene, C5H6", "Cp": "cyclopentadienyl, C5H5"}, "about": "A calculated cycle of thermal atomic layer deposition (ALD), in growth on one face of the film itself, so it says nothing of nucleation on another material. Its values are calculated, and use a measurement only where they say so. The precursor and the process may never have been tried, and volatility wasn't calculated. * marks an adsorbed species, (g) a gas and (s) a solid. Formulas show which atoms are joined, and no multiple bonds.", "caveat": "In rev-vdW-DF2's tests of this slab with Cl, CO and an adatom, a finer k-mesh than the energies' moved an energy of adsorption by up to 0.009 eV (0.5%), a wider cell (where the site was the same) by 0.02 eV (0.9%), and more held layers by 0.06 eV (3.3%), where the percentages are of those energies' mean size. This face is as it was cut. A real clean Ir(100) takes on a denser, nearly hexagonal top layer, which many adsorbates undo, and which wasn't calculated.", "series": ["Thermal ALD on Ir(100) with CH3OH, in which the metal's precursor changes", "Thermal ALD on Ir(100) from Ir(cod)Cp, in which the co-reactant changes", "Thermal ALD from Ir(cod)Cp and CH3OH, in which the film or its face changes"], "conditions": "Ir(cod)Cp at 10 Pa for 2 s, then CH3OH at 100 Pa for 10 s, each followed by 5 s in vacuum.", "method": {"slab": "The slab was cut from the crystal at rev-vdW-DF2's lattice (a = 3.859 Å), and is 7.7 Å thick, with its lowest 60% of atoms held. In rev-vdW-DF2 its surface energy is 22% above that of the lowest face that was tried, (111).", "dft": "Plane-wave PAW DFT in our DFT code. Each adsorbed fragment and each step was calculated alone on a slab about 11 to 14 Å wide. Learned potentials proposed poses and paths, and rev-vdW-DF2 gave the structures and the adsorbates' harmonic vibrations. r²SCAN+rVV10, optB88-vdW and RPBE are single points on those. optB88-vdW is close kin to rev-vdW-DF2, so their agreement shows little. RPBE has no dispersion, and can leave a molecule unbound on those structures, which acts as a false barrier to its landing, so its kinetics means little for bulky precursors.", "network": "The steps were listed by rule: the loss of each ligand, the scissions of small fragments, chosen transfers of H and of ligands, and the ways to volatile products. A step outside that list may be faster. A metal complex or silane that any of our cycles doses is taken only in the pose in which it lands, even where a step makes it on the face. Some have a form that is lower by 0.2 to about 2 eV, so such a step can be far too slow. A larger ligand breaks down only by the one or two routes that a rough search with the learned potential PET-MAD found easiest, and takes H in one order. That choice matters: for one Ru precursor, adding other cycles' carbon fragments cut the growth 7 to 600 times, and the precursor's own deposition thousands of times.", "rates": "Harmonic transition-state theory, on the adsorbates' own modes less a saddle's lowest, with those under 50 cm⁻¹ raised to that, and ideal gases with their full entropy. There's no tunnelling, and equivalent paths count once. Diffusion and a molecule's landing in its adsorbed state are assumed to have no barrier. An atom joins or leaves a solid, with no barrier, as a bare adatom. On a flat face a lone one usually lies well above the solid, so the last ligand may leave more easily at a real step or island. A metal atom can also do so with one of the face's O, as at a kink, and in a further run with one halogen. Either can give etching, which may or may not be real. Where DFT's layers of a compound film's own elements, or of Al or Zn, gather into islands, atoms also pass straight between those and the solids, which can speed etching as well as growth, though a step's values are a lone adatom's. Other atoms first have to leave theirs.", "simulation": "Our own mean-field rate equations, with 15 sites a nm² and nothing fitted to measurements, ran from the clean face for up to 100 cycles. Residues can go on building up for thousands, so even a growth that isn't marked as still changing may later fall, or stop. By-products never return, one with a metal, Si or B but no C or H leaves no faster than its vapour pressure in that functional allows (where it isn't also a reactant, and the calculated solids and 100 Pa of O2 can make it up; RPBE's is often many powers of ten above the others', and can give false etching), and the face keeps its structure. In a cycle, residues stay on top and block the face, and a solid that their chemical potentials favour is only noted. The precursor was also run by itself, on the steps that all its cycles on this face share, and once more with its metal's carbides, nitrides, oxides and phosphides free to grow and one atomic layer of the film within reach. Any carbon of its own can also become graphite, with no barrier, in a third such run, and in no other. In those three its own O, and its N except on a nitride, are crowded as its other fragments are. No other solid has a surface of its own, so the model can miss the growth of an oxide that ends a real window. The cycles ended sooner only where they repeated exactly, or were very slow to integrate. Any others are marked as still changing if their deposit varied by over 5% plus 0.005 atoms a nm² in the last 30, unless they swing. A swing's mean can depend on the time steps. Bare foreign adatoms that are under 1e-20 a site name no solid, unless the face also holds islands of them, or bare carbon chains.", "crowding": "A fragment's binding weakens as in DFT's layers of it, or of one with the same two or more atoms other than H, and steeply beyond the densest, which a small cell can make too sharp for a large ligand. Any other, and NH3, is raised by the layer's spreading pressure times its van der Waals footprint, and if it's volatile by at most its binding. Any attraction in DFT's layers is left out, unless single atoms gather into islands. A gas with a calculated vapour pressure counts as volatile above 1e-4 Pa, a sharp switch that can itself start or stop the growth. Only this cycle's own layers lend their curves, so another cycle on this face may crowd the same fragment differently. A molecule that may lie on top of the layer takes almost no room, so one that evaporates slowly can pile up past a layer. A metal complex's saddle is raised as its reactants are, and any other by the mean of its two sides. There are no hydrogen bonds between unlike species, so NH3 and H2O are hindered too much. In 5678 of our rev-vdW-DF2 calculations of a fragment or a saddle in a layer of another, made after this rule was chosen, the mean rise was 0.52 eV, and 0.80 eV by this rule, whose mean error was 0.50 eV (77% of the rises' mean size). 40% of those layers were of O, CO, Cl or F, and 75% on pure metals. A full layer can jam, since a step's products need their whole size in it, which can give a false lack of growth. Growth can be very sensitive to those sizes: making one residue 7% smaller cut one cycle's a hundredfold, and giving fragments that differ only in H their own sizes, in place of one, moved some onsets by over 200 K, in several functionals alike. The model also assumes that H crowds only H, that bare metal atoms crowd only each other, that a co-reactant's own O, N, halogen, Si, B, Al or Zn species crowd only each other (but for O beside a halide or oxide precursor), and that all the rest crowd each other. In DFT's layers those groups do crowd each other. The assumption stands in for a real layer's defects and for reactions on top of it, so the groups' amounts can add up to more than a real face holds. One further run has a single group. Where a layer was calculated in two cells, and its lone fragment binds more strongly in the wider one than in the narrower, that gain is left out, as is any smaller repulsion."}, "checks_against_measurements": ["This model missed our pass mark against published processes (70% of each outcome right, and temperatures within 50 K, better than guessing their median and 75% in order). So did an earlier version, whose cases guided its changes. It ran at its own doses, on flat faces, and is fitted to no case, but wasn't built blind to any. Growth counted, self-limited or not, at any temperature that the paper tried, unless one foreign solid stayed favoured. The figures are rev-vdW-DF2's. Its new cases are too few for a pass. Of 6 processes that grew the metal, it grew it in 3, but all of those are just old cases with one more dose. In 6 that grew an oxide or a nitride, it grew no metal, but nothing else either. For 7 precursors, its temperatures of decomposition were a mean 219 K from the published ones (42% of the absolute temperature; +162 K with its sign), or 120 K (23%; +40 K) if their carbon can become graphite, against 85 K for guessing their median. Many of the published ones are only upper bounds, and one is disputed. On the old cases, which are no test of the changes, it grew the metal in 19 of the 24 that did (RPBE in 4, and rev-vdW-DF2 in 2 if every adsorbate crowds every other), and wrongly in 3 of the 11 that didn't. It was off by 78 K (16%; +58 K) in 18 lowest reported temperatures of growth, against 47 K for guessing, and by 267 K (50%; +255 K) in 8 of decomposition, or 126 K (24%; +37 K) with graphite, against 86 K. Temperatures outside 50 to 650 °C count as those ends, and without graphite 9 of the 15 precursors didn't decompose below 650 °C. Most of the processes that grew the metal burn the ligands of Ru, Rh or Ir, and none confirms the model's growth from a chloride, or of a silicide or an aluminide.", "The model also missed our pass mark on published processes for Co, Cu, Ni, Pt, W and four nitrides, with no silicide or aluminide among them. They were listed beforehand, but the model was then changed after runs on closely related cycles, and a few weren't calculated. In rev-vdW-DF2 it grew the metal in 13 of 15 that did (7 if every adsorbate crowds every other, and 4 in RPBE), though two of those were only a Cu precursor's own decomposition. The count stayed at 13 until more of nitrogen's steps were added, which made it 14, but that came after these results had been seen, so the gain is no test. It grew the metal in just 2 of 12 more that had been set aside as poorer tests. It grew a conducting nitride in 2 of 10 that did, and only from 450 °C. Of 28 that gave an oxide, another nitride or nothing, it wrongly grew the conductor in 11 (4 with that crowding), and nothing in 14. With O₂ or O₃ as the only co-reactant, all 12 processes of Co, Cu, Ni and W really gave oxides, but it gave the metal in 7. It was off by a mean 122 K (23% of the absolute temperature; +89 K with its sign) in 11 lowest reported temperatures of growth, most of all on the nitrides, against 79 K for guessing their median. In 11 temperatures of decomposition, many only bounds and none on Cu or Ni, it was off by 264 K (51%; +264 K), or 135 K (26%; +84 K) with graphite, against 66 K. Those figures count as 650 °C the 2 that didn't grow below that, and the 7 that didn't decompose (1 with graphite).", "Against the tabulated enthalpies of 26 whole reactions of 12 precursors (halides, carbonyls and RuO₄), for each molecule of precursor, the mean absolute error was 1.57 eV (47% of the mean size) in rev-vdW-DF2, 1.59 (47%) in r²SCAN+rVV10, 1.94 (57%) in optB88-vdW and 1.76 (52%) in RPBE. Every one was too far uphill in every method, so the methods' spread doesn't show this error. VASP repeated three of them in all but RPBE, and was a further 0.05 to 0.36 eV uphill (2% to 13% of the error). In rev-vdW-DF2, 93 differences between them of over 0.3 eV (5.1 on average) were 15% off, and 95% had the right sign. So rev-vdW-DF2 missed our pass mark (0.5 eV and 15%). For 3 that burn two precursors' ligands, the mean absolute error was 5.53 eV (8.9% of the mean size) in rev-vdW-DF2, 4.46 (7.1%) in r²SCAN+rVV10, 5.67 (9.1%) in optB88-vdW and 4.88 (7.8%) in RPBE. So rev-vdW-DF2 missed our pass mark (the same).", "Against 15 barriers of small molecules on Ru, Rh, Ir and NiAl, derived from measurements (three are those of functionals that match molecular beams, one of them RPBE), the mean absolute error was 0.41 eV (46% of the mean size) in rev-vdW-DF2, 0.50 (55%) in r²SCAN+rVV10, 0.35 (39%) in optB88-vdW and 0.16 (18%) in RPBE. On average rev-vdW-DF2 put the 7 from the gas 0.56 eV (77%) too low, the 5 splittings on the surface 0.29 eV (31%) too low and the 3 recombinations 0.28 eV (22%) too high. In rev-vdW-DF2, 29 differences between them of over 0.2 eV (0.87 on average) were 58% off, and 86% had the right sign. So rev-vdW-DF2 missed our pass mark (0.2 eV and 25%, with differences under 50% off and 85% right in sign). RPBE met it. Trends between faces are barely tested. No measured case had a halogen, a precursor or a large ligand, or was on Mo or a silicide.", "Against 9 binding energies of H, O and small molecules on Ru, Rh and Ir, derived from measurements, the mean absolute error was 0.33 eV (29% of the mean size) in rev-vdW-DF2, 0.49 (43%) in r²SCAN+rVV10, 0.33 (29%) in optB88-vdW and 0.29 (25%) in RPBE. In rev-vdW-DF2, all of them were too strong. RPBE's error is mostly that of NH₃ and two alkanes, which it binds too weakly or not at all. In rev-vdW-DF2, 7 differences between them of over 0.2 eV (0.61 on average) were 25% off, and 100% had the right sign. So rev-vdW-DF2 missed our pass mark (0.2 eV and 25%, with differences under 50% off and 85% right in sign). Trends between faces are barely tested. No measured case had a halogen, a precursor or a large ligand, or was on Mo or a compound."], "this_network": {"fragments": 97, "steps": {"with a saddle": 124, "with no saddle on their lowest proposed path": 2, "with an estimated top": 5, "dropped, since a fragment of theirs falls apart by itself": 1, "left out for want of a value": 1}, "layers": 13, "left_out": ["C2H5* → CH3* + CH2*"]}, "how_steps_are_given": "Each functional's list is the reaction energy and the barrier (electronic, in eV), and log10 of the rate constant per second at 200, 300 and 400 °C. All are for the bare face, and count from reactants that lie apart, so crowding changes them. A rate is the constant times each reactant's coverage, and a landing's is for one site at its dose's pressure. The bonds and the prefactor are rev-vdW-DF2's, and the prefactor goes with the electronic barrier at 300 °C. The lists of fastest steps rank only scissions, chosen transfers and desorption, and not additions or most other reverse steps, which may be faster.", "cycle": {"simulation": "rev-vdW-DF2's at 400 °C", "outcome": "no growth of Ir, with solid C favoured", "route": "A closed route for one unit of film, which doesn't run at any useful rate. It's pieced together from the commonest steps in any of that simulation's cycles, with a preference for taking up a co-reactant and for ordinary by-products.", "net": {"reaction": "Ir(cod)Cp(g) + 1/2 CH3OH(g) → Ir(s) + cod(g) + CpH(g) + 1/2 HCHO(g)", "electronic energy, and free energy at 200, 300 and 400 °C with each gas at 1 bar, in eV": {"rev-vdW-DF2": [0.43, -0.57, -0.77, -0.96], "r²SCAN+rVV10": [0.59, -0.42, -0.61, -0.8], "optB88-vdW": [0.33, -0.68, -0.87, -1.06], "RPBE": [0.15, -0.85, -1.04, -1.23]}, "agreement": "The functionals agree on the sign at 300 °C, where they differ by up to 0.43 eV, or 52% of its mean size.", "by_other_methods": {"about": "Enthalpy at 298 K, partly from measurement. The gases and the solid's free atoms are in each method, in Gaussians, with rev-vdW-DF2's vibrations. The atoms condense by their elements' measured enthalpies of sublimation (CRC Handbook, 2000), and a compound forms from its elements in rev-vdW-DF2. It has no spin–orbit coupling, whose lowering of a heavy atom would put deposition further downhill. No rate or simulation uses it. Against the tabulated enthalpies of 12 reductions of gaseous halides and oxides by H₂, the mean absolute error was 0.46 eV (20% of the mean size) in ωB97M-V, 0.55 (23%) in ωB97M(2) and 0.35 (15%) in CCSD(T). So ωB97M-V missed our pass mark (0.5 eV and 15%). On the 26 reactions by which the slabs' methods were checked, the mean absolute error was 0.72 eV (21% of the mean size) in ωB97M-V, 0.85 (25%) in ωB97M(2) and 0.32 (9.4%) in CCSD(T). On the 3 that burn ligands, the mean absolute error was 1.68 eV (2.7% of the mean size) in ωB97M-V, 1.68 (2.7%) in ωB97M(2) and 0.32 (2.1%) in CCSD(T) (on the 1 that gave a value). No scored case had Rh or Ir.", "enthalpy_at_25_°C_eV": {"CCSD(T)": 0.89, "ωB97M-V": 0.63, "ωB97M(2)": 1.51}}}, "doses": [{"dose": "Ir(cod)Cp", "sum": "Ir(cod)Cp(g) + 1/2 CCHCHC* → Ir(s) + cod(g) + CpH(g) + C2*", "steps": [{"step": "Ir(cod)Cp(g) → Ir(cod)(Cp)*", "rev-vdW-DF2": [-1.78, 0.0, 3.6, 3.6, 3.5], "r²SCAN+rVV10": [-2.21, 0.0, 3.6, 3.6, 3.5], "optB88-vdW": [-1.71, 0.0, 3.6, 3.6, 3.5], "RPBE": [-0.07, 0.0, -0.5, -0.5, -0.5]}, {"step": "CCHCHC* → 2 CHC*", "times": "1/2", "rev-vdW-DF2": [-0.29, 1.3, 0.1, 2.4, 4.0], "r²SCAN+rVV10": [-0.35, 1.35, -0.5, 1.9, 3.6], "optB88-vdW": [-0.3, 1.29, 0.2, 2.5, 4.1], "RPBE": [-0.27, 1.37, -0.6, 1.8, 3.5], "bonds_at_the_saddle": "C–C 2.00 Å", "log10_prefactor": 13.9}, {"step": "CHC* → C2* + H*", "rev-vdW-DF2": [0.73, 1.34, 0.0, 2.3, 3.9], "r²SCAN+rVV10": [0.7, 1.37, -0.4, 2.0, 3.7], "optB88-vdW": [0.73, 1.35, -0.1, 2.2, 3.9], "RPBE": [0.8, 1.4, -0.7, 1.7, 3.4], "bonds_at_the_saddle": "C–H 1.58 Å", "log10_prefactor": 14.1}, {"step": "Ir(cod)(Cp)* + H* → Ir(cod)* + CpH*", "note": "Its top isn't a converged saddle, but is held where a learned potential's was.", "rev-vdW-DF2": [-3.24, 8.1, 8.8, 9.3], "r²SCAN+rVV10": [-3.35, 0.42, 8.0, 8.7, 9.3], "optB88-vdW": [-3.31, 8.1, 8.8, 9.3], "RPBE": [-2.68, 0.36, 8.6, 9.2, 9.7], "log10_prefactor": 12.4}, {"step": "Ir(cod)* → Ir* + cod*", "note": "Its lowest proposed path had no saddle. Any further barrier is the height of a pose on that path over the lowest one.", "rev-vdW-DF2": [0.47, 1.41, -1.2, 1.4, 3.2], "r²SCAN+rVV10": [0.44, 1.48, -1.9, 0.8, 2.7], "optB88-vdW": [0.5, 1.33, -0.4, 2.1, 3.8], "RPBE": [1.15, 1.71, -4.4, -1.3, 0.9], "log10_prefactor": 13.7}, {"step": "cod* → cod(g)", "rev-vdW-DF2": [2.84, 2.84, -11.4, -6.1, -2.4], "r²SCAN+rVV10": [3.3, 3.3, -16.3, -10.1, -5.8], "optB88-vdW": [2.72, 2.72, -10.1, -5.0, -1.5], "RPBE": [0.82, 0.82, 10.1, 11.7, 12.7], "log10_prefactor": 18.9}, {"step": "CpH* → CpH(g)", "rev-vdW-DF2": [3.05, 3.05, -13.4, -7.8, -3.9], "r²SCAN+rVV10": [3.44, 3.44, -17.5, -11.2, -6.8], "optB88-vdW": [2.91, 2.91, -11.9, -6.6, -2.9], "RPBE": [1.6, 1.6, 2.1, 5.0, 7.0], "log10_prefactor": 19.0}, {"step": "Ir* → Ir(s)", "reaction_energy_eV": {"rev-vdW-DF2": -0.85, "r²SCAN+rVV10": -0.91, "optB88-vdW": -0.74, "RPBE": -0.7}}]}, {"dose": "CH3OH", "sum": "1/2 CH3OH(g) + C2* → 1/2 CCHCHC* + 1/2 HCHO(g)", "steps": [{"step": "CH3OH(g) → CH3OH*", "times": "1/2", "rev-vdW-DF2": [-0.76, 0.0, 5.2, 5.1, 5.1], "r²SCAN+rVV10": [-0.93, 0.0, 5.2, 5.1, 5.1], "optB88-vdW": [-0.78, 0.0, 5.2, 5.1, 5.1], "RPBE": [-0.13, 0.0, 2.6, 2.6, 2.7]}, {"step": "CH3OH* → CH3O* + H*", "times": "1/2", "rev-vdW-DF2": [-0.47, 0.49, 9.1, 9.7, 10.1], "r²SCAN+rVV10": [-0.6, 0.49, 9.1, 9.7, 10.1], "optB88-vdW": [-0.45, 0.54, 8.5, 9.2, 9.7], "RPBE": [-0.26, 0.68, 7.1, 8.1, 8.7], "bonds_at_the_saddle": "O–H 1.28 Å", "log10_prefactor": 14.0}, {"step": "CH3O* → HCHO* + H*", "times": "1/2", "rev-vdW-DF2": [-0.38, 0.59, 8.1, 8.9, 9.5], "r²SCAN+rVV10": [-0.54, 0.61, 7.9, 8.8, 9.4], "optB88-vdW": [-0.21, 0.69, 7.1, 8.1, 8.8], "RPBE": [-0.15, 0.61, 7.9, 8.8, 9.4], "bonds_at_the_saddle": "C–H 1.44 Å", "log10_prefactor": 14.1}, {"step": "HCHO* → HCHO(g)", "times": "1/2", "rev-vdW-DF2": [1.48, 1.48, 1.8, 4.5, 6.4], "r²SCAN+rVV10": [1.83, 1.83, -1.9, 1.5, 3.8], "optB88-vdW": [1.37, 1.37, 3.0, 5.6, 7.3], "RPBE": [0.61, 0.61, 11.1, 12.2, 13.0], "log10_prefactor": 17.6}, {"step": "C2* + H* → CHC*", "rev-vdW-DF2": [-0.73, 0.61, 6.5, 7.7, 8.5], "r²SCAN+rVV10": [-0.7, 0.67, 5.8, 7.1, 8.0], "optB88-vdW": [-0.73, 0.62, 6.4, 7.6, 8.4], "RPBE": [-0.8, 0.6, 6.6, 7.7, 8.5], "bonds_at_the_saddle": "C–H 1.58 Å", "log10_prefactor": 13.0}, {"step": "2 CHC* → CCHCHC*", "times": "1/2", "rev-vdW-DF2": [0.29, 1.6, -4.2, -1.2, 0.9], "r²SCAN+rVV10": [0.35, 1.71, -5.4, -2.2, 0.0], "optB88-vdW": [0.3, 1.59, -4.2, -1.2, 0.9], "RPBE": [0.27, 1.64, -4.6, -1.6, 0.6], "bonds_at_the_saddle": "C–C 2.00 Å", "log10_prefactor": 12.8}]}]}, "competing_reactions": {"fastest_steps_of_each_reactant_and_ligand": {"Ir(cod)(Cp)*": [{"step": "Ir(cod)(Cp)* → Ir(cod)* + (Cp)*", "note": "Its top is the highest of several saddles.", "rev-vdW-DF2": [-3.95, 0.22, 10.1, 10.4, 10.7], "r²SCAN+rVV10": [-4.2, 0.21, 10.1, 10.5, 10.7], "optB88-vdW": [-3.96, 0.22, 10.1, 10.5, 10.7], "RPBE": [-3.29, 0.19, 10.4, 10.7, 10.9], "bonds_at_the_saddle": "Ir–C 2.33 Å", "log10_prefactor": 12.4}, {"step": "Ir(cod)(Cp)* → Ir(cyclo[CCHCHCHCH])(cod)* + H*", "rev-vdW-DF2": [-3.67, 9.2, 9.8, 10.2], "r²SCAN+rVV10": [-4.01, 0.45, 8.6, 9.3, 9.7], "optB88-vdW": [-3.59, 0.27, 10.5, 10.8, 11.1], "RPBE": [-2.67, 0.42, 8.9, 9.5, 9.9], "bonds_at_the_saddle": "C–H 1.36 Å", "log10_prefactor": 13.2}, {"step": "Ir(cod)(Cp)* + H* → Ir(cod)* + CpH*", "values": "as above"}, {"step": "Ir(cod)(Cp)* → Ir(cod)Cp(g)", "rev-vdW-DF2": [1.78, 1.78, -1.1, 2.1, 4.4], "r²SCAN+rVV10": [2.21, 2.21, -5.7, -1.6, 1.1], "optB88-vdW": [1.71, 1.71, -0.5, 2.7, 4.8], "RPBE": [0.07, 0.07, 13.0, 13.1, 13.1], "log10_prefactor": 17.7}], "CH3OH*": [{"step": "CH3OH* → CH3OH(g)", "rev-vdW-DF2": [0.76, 0.76, 8.8, 10.0, 10.9], "r²SCAN+rVV10": [0.93, 0.93, 6.9, 8.5, 9.5], "optB88-vdW": [0.78, 0.78, 8.5, 9.8, 10.7], "RPBE": [0.13, 0.13, 13.0, 13.1, 13.1], "log10_prefactor": 16.7}, {"step": "CH3OH* → CH3O* + H*", "values": "as above"}, {"step": "CH3OH* → CH2OH* + H*", "rev-vdW-DF2": [-0.49, 0.53, 7.7, 8.4, 8.9], "r²SCAN+rVV10": [-0.62, 0.48, 8.2, 8.8, 9.3], "optB88-vdW": [0.63, 6.6, 7.5, 8.1], "RPBE": [-0.27, 0.72, 5.6, 6.7, 7.5], "bonds_at_the_saddle": "C–H 1.38 Å", "log10_prefactor": 13.1}], "cod*": [{"step": "cod* → cyclo[CH2CH2CHCHCH2CHCHCH]* + H*", "rev-vdW-DF2": [-0.71, 0.35, 9.4, 10.0, 10.4], "r²SCAN+rVV10": [-0.87, 0.33, 9.7, 10.2, 10.6], "optB88-vdW": [-0.64, 0.4, 8.9, 9.6, 10.0], "RPBE": [-0.58, 0.43, 8.6, 9.3, 9.8], "bonds_at_the_saddle": "C–H 1.18 Å", "log10_prefactor": 13.1}, {"step": "cod* → cyclo[CCH2CH2CHCHCH2CH2CH]* + H*", "rev-vdW-DF2": [-0.25, 0.53, 9.2, 9.9, 10.5], "r²SCAN+rVV10": [-0.43, 0.51, 9.4, 10.1, 10.6], "optB88-vdW": [-0.1, 0.6, 8.5, 9.3, 9.9], "RPBE": [-0.06, 0.6, 8.5, 9.4, 10.0], "bonds_at_the_saddle": "C–H 1.51 Å", "log10_prefactor": 14.6}, {"step": "cod* → cod(g)", "values": "as above"}], "(Cp)*": [{"step": "(Cp)* → CHCHCHCHCH*", "rev-vdW-DF2": [0.34, 0.94, 3.0, 4.7, 5.9], "r²SCAN+rVV10": [0.29, 0.91, 3.4, 5.0, 6.2], "optB88-vdW": [0.36, 0.99, 2.5, 4.3, 5.6], "RPBE": [0.38, 0.98, 2.6, 4.4, 5.6], "bonds_at_the_saddle": "C–C 1.98 Å", "log10_prefactor": 13.0}, {"step": "(Cp)* → cyclo[CCHCHCHCH]* + H*", "rev-vdW-DF2": [0.57, 1.29, 1.0, 3.2, 4.8], "r²SCAN+rVV10": [0.51, 1.31, 0.8, 3.0, 4.6], "optB88-vdW": [0.6, 1.32, 0.7, 2.9, 4.5], "RPBE": [0.62, 1.33, 0.7, 2.9, 4.5], "bonds_at_the_saddle": "C–H 1.62 Å", "log10_prefactor": 14.6}]}, "the_precursor_alone": {"about": "One dose and purge of the precursor on the clean face at 400 °C, in rev-vdW-DF2's simulation.", "gases_given_off_less_taken_up_per_nm2": {"H2(g)": 8.1, "Ir(cod)Cp(g)": -1.5}, "left_on_each_nm2": {"C*": 1.6, "CCHCHCCCHCHC*": 1.4, "CCHCHC*": 0.97, "CHCCHC*": 0.28, "CCHCHCC*": 0.13}, "one_of_its_routes": "Ir(cod)Cp(g) → Ir(s) + CCHCHCCCHCHC* + CHCCHC* + 11/2 H2(g) + C*", "steps": [{"step": "Ir(cod)Cp(g) → Ir(cod)(Cp)*", "values": "as above"}, {"step": "Ir(cod)(Cp)* → Ir(cod)* + (Cp)*", "values": "as above"}, {"step": "Ir(cod)* → Ir(cyclo[CCH2CH2CHCHCH2CH2CH])* + H*", "rev-vdW-DF2": [-0.24, 0.55, 8.3, 9.1, 9.6], "r²SCAN+rVV10": [-0.46, 0.46, 9.3, 9.9, 10.3], "optB88-vdW": [-0.04, 0.7, 6.7, 7.7, 8.4], "RPBE": [0.33, 0.92, 4.4, 5.8, 6.8], "bonds_at_the_saddle": "C–H 1.43 Å", "log10_prefactor": 13.9}, {"step": "Ir(cyclo[CCH2CH2CHCHCH2CH2CH])* → Ir* + cyclo[CCH2CH2CHCHCH2CH2CH]*", "note": "In DFT further bonds parted beyond its top.", "rev-vdW-DF2": [0.47, 2.0, 3.9, 5.3], "r²SCAN+rVV10": [0.46, 1.11, 2.6, 4.5, 5.7], "optB88-vdW": [0.44, 1.26, 1.0, 3.1, 4.6], "RPBE": [0.76, 1.67, -3.3, -0.5, 1.6], "bonds_at_the_saddle": "Ir–C 2.31 Å", "log10_prefactor": 14.2}, {"step": "cyclo[CCH2CH2CHCHCH2CH2CH]* → cyclo[CCCH2CH2CHCHCH2CH2]* + H*", "rev-vdW-DF2": [-0.8, 0.12, 12.7, 12.8, 12.8], "r²SCAN+rVV10": [-0.87, 0.08, 13.0, 13.0, 13.1], "optB88-vdW": [-0.7, 0.16, 12.2, 12.4, 12.5], "RPBE": [-0.66, 0.16, 12.2, 12.3, 12.5], "bonds_at_the_saddle": "C–H 1.45 Å", "log10_prefactor": 13.8}, {"step": "cyclo[CCCH2CH2CHCHCH2CH2]* → cyclo[CCCH2CH2CCHCH2CH2]* + H*", "rev-vdW-DF2": [-0.44, 0.19, 11.9, 12.1, 12.3], "r²SCAN+rVV10": [-0.63, 0.16, 12.3, 12.4, 12.5], "optB88-vdW": [-0.42, 0.26, 11.2, 11.6, 11.8], "RPBE": [-0.45, 0.26, 11.2, 11.5, 11.8], "bonds_at_the_saddle": "C–H 1.53 Å", "log10_prefactor": 13.8}, {"step": "cyclo[CCCH2CH2CCHCH2CH2]* → cyclo[CCCH2CH2CCCH2CH2]* + H*", "rev-vdW-DF2": [-0.57, 0.11, 12.9, 12.9, 12.9], "r²SCAN+rVV10": [-0.53, 0.2, 11.9, 12.1, 12.2], "optB88-vdW": [-0.5, 0.18, 12.1, 12.2, 12.4], "RPBE": [-0.44, 0.22, 11.7, 11.9, 12.1], "bonds_at_the_saddle": "C–H 1.46 Å", "log10_prefactor": 13.9}, {"step": "cyclo[CCCH2CH2CCCH2CH2]* → cyclo[CCCH2CH2CCCH2CH]* + H*", "rev-vdW-DF2": [-0.18, 0.83, 6.0, 7.3, 8.2], "r²SCAN+rVV10": [-0.3, 0.66, 7.8, 8.8, 9.4], "optB88-vdW": [-0.1, 0.91, 5.2, 6.6, 7.6], "RPBE": [-0.09, 0.88, 5.4, 6.8, 7.8], "bonds_at_the_saddle": "C–H 1.55 Å", "log10_prefactor": 14.6}, {"step": "cyclo[CCCH2CH2CCCH2CH]* → cyclo[CCCH2CH2CCCHCH]* + H*", "rev-vdW-DF2": [-0.14, 1.13, 3.8, 5.6, 6.9], "r²SCAN+rVV10": [-0.26, 1.06, 4.6, 6.3, 7.5], "optB88-vdW": [-0.09, 3.3, 5.2, 6.6], "RPBE": [-0.09, 1.17, 3.4, 5.3, 6.6], "bonds_at_the_saddle": "C–H 1.55 Å", "log10_prefactor": 15.6}, {"step": "cyclo[CCCH2CH2CCCHCH]* → cyclo[CCCH2CHCCCHCH]* + H*", "rev-vdW-DF2": [-0.08, 0.92, 4.6, 6.1, 7.1], "r²SCAN+rVV10": [-0.2, 0.89, 4.9, 6.3, 7.3], "optB88-vdW": [0.0, 1.01, 3.6, 5.3, 6.4], "RPBE": [0.04, 1.05, 3.3, 5.0, 6.2], "bonds_at_the_saddle": "C–H 1.35 Å", "log10_prefactor": 14.2}, {"step": "cyclo[CCCH2CHCCCHCH]* → CCH2CHCCCHCHC*", "rev-vdW-DF2": [-0.76, 1.25, 1.0, 3.2, 4.8], "r²SCAN+rVV10": [-0.9, 1.35, -0.1, 2.3, 4.0], "optB88-vdW": [-0.79, 1.19, 1.7, 3.8, 5.3], "RPBE": [-0.77, 1.22, 1.3, 3.5, 5.1], "bonds_at_the_saddle": "C–C 2.02 Å", "log10_prefactor": 14.2}, {"step": "CCH2CHCCCHCHC* → CCHCHCCCHCHC* + H*", "rev-vdW-DF2": [-0.18, 0.79, 6.2, 7.4, 8.3], "r²SCAN+rVV10": [-0.28, 0.78, 6.3, 7.5, 8.4], "optB88-vdW": [-0.1, 0.87, 5.3, 6.7, 7.7], "RPBE": [-0.06, 0.89, 5.1, 6.5, 7.5], "bonds_at_the_saddle": "C–H 1.47 Å", "log10_prefactor": 14.4}, {"step": "(Cp)* → CHCHCHCHCH*", "values": "as above"}, {"step": "CHCHCHCHCH* → CHCHCCHCH* + H*", "note": "Its lowest proposed path had no saddle. Any further barrier is the height of a pose on that path over the lowest one.", "rev-vdW-DF2": [-0.85, 0.0, 13.0, 13.1, 13.1], "r²SCAN+rVV10": [-1.06, 0.0, 13.0, 13.1, 13.1], "optB88-vdW": [-0.8, 0.0, 13.0, 13.1, 13.1], "RPBE": [-0.77, 0.0, 13.0, 13.1, 13.1], "log10_prefactor": 13.1}, {"step": "CHCHCCHCH* → CHCHCCHC* + H*", "rev-vdW-DF2": [0.44, 1.2, 1.8, 3.9, 5.3], "r²SCAN+rVV10": [0.37, 1.21, 1.7, 3.8, 5.2], "optB88-vdW": [0.48, 1.25, 1.3, 3.4, 4.9], "RPBE": [0.5, 1.24, 1.3, 3.4, 4.9], "bonds_at_the_saddle": "C–H 1.46 Å", "log10_prefactor": 14.4}, {"step": "CHCHCCHC* → CHCCHC* + CH*", "rev-vdW-DF2": [-0.4, 1.25, 0.4, 2.7, 4.2], "r²SCAN+rVV10": [-0.44, 1.28, 0.2, 2.5, 4.1], "optB88-vdW": [-0.26, 1.3, -0.1, 2.2, 3.9], "RPBE": [-0.42, 1.24, 0.6, 2.8, 4.4], "bonds_at_the_saddle": "C–C 2.03 Å", "log10_prefactor": 13.7}, {"step": "CH* → C* + H*", "rev-vdW-DF2": [0.09, 1.03, 3.5, 5.2, 6.5], "r²SCAN+rVV10": [0.01, 1.06, 3.3, 5.0, 6.3], "optB88-vdW": [0.13, 1.09, 2.9, 4.8, 6.1], "RPBE": [0.14, 1.08, 3.0, 4.8, 6.1], "bonds_at_the_saddle": "C–H 1.46 Å", "log10_prefactor": 14.3}, {"step": "2 H* → H2*, with no saddle by assumption", "times": "11/2", "note": "Many starts of H2* fell apart as they relaxed on the learned potential PET-MAD, so the simulation lets it split and rejoin with no saddle, beside any path that has one. DFT didn't test that.", "reaction_energy_eV": {"rev-vdW-DF2": 1.24, "r²SCAN+rVV10": 1.51, "optB88-vdW": 1.13, "RPBE": 1.04}}, {"step": "H2* → H2(g)", "times": "11/2", "rev-vdW-DF2": [0.05, 0.05, 11.7, 11.6, 11.6], "r²SCAN+rVV10": [0.07, 0.07, 11.5, 11.5, 11.4], "optB88-vdW": [0.06, 0.06, 11.5, 11.5, 11.5], "RPBE": [-0.03, 0.0, 12.6, 12.3, 12.2], "log10_prefactor": 12.1}, {"step": "Ir* → Ir(s)", "values": "as above"}]}, "by_thermodynamics": {"about": "Each reactant's most favourable overall reaction by itself or with the film, whatever its rate, among the calculated solids and this network's gases, by rev-vdW-DF2's free energy at 300 °C.", "Ir(cod)Cp": {"reaction": "Ir(cod)Cp(g) → Ir(s) + 35/4 C(s) + 17/4 CH4(g)", "electronic energy, and free energy at 200, 300 and 400 °C with each gas at 1 bar, in eV": {"rev-vdW-DF2": [-5.72, -8.02, -8.45, -8.87], "r²SCAN+rVV10": [-5.9, -8.21, -8.64, -9.05], "optB88-vdW": [-5.9, -8.2, -8.63, -9.05], "RPBE": [-4.98, -7.28, -7.71, -8.12]}, "agreement": "The functionals agree on the sign at 300 °C, where they differ by up to 0.93 eV, or 11% of its mean size."}, "CH3OH": {"reaction": "CH3OH(g) → 1/4 CO2(g) + 3/4 CH4(g) + 1/2 H2O(g)", "electronic energy, and free energy at 200, 300 and 400 °C with each gas at 1 bar, in eV": {"rev-vdW-DF2": [-0.68, -0.99, -1.04, -1.09], "r²SCAN+rVV10": [-0.7, -1.01, -1.06, -1.11], "optB88-vdW": [-0.68, -0.99, -1.04, -1.1], "RPBE": [-0.78, -1.09, -1.15, -1.2]}, "agreement": "The functionals agree on the sign at 300 °C, where they differ by up to 0.11 eV, or 10% of its mean size."}}, "decomposition_in_the_gas": {"method": "Single points in Gaussian bases in our DFT code, on PBE0-D3(BJ) structures, for the single steps that a search with the learned potential OrbMol-v2 found likeliest. Saddles have transition-state theory's rates, and bonds that break without one a ceiling, from rejoining at every collision. The rates are for 10 Pa of the vapour in 100 Pa of N2, and are forward ones alone, so less is lost where the products rejoin. Surfaces, chains and routes of several steps aren't counted, and can be far faster. Against 5 measured rates of silanes' and aluminium alkyls' eliminations at high pressure, the rates were off by a mean factor of 18.1 in ωB97M-V, 19.8 in PBE0-D3(BJ) and 86.0 in r²SCAN-D4. As free-energy barriers, in ωB97M-V, 8 differences between them of over 0.2 eV (0.68 on average) were 29% off, and 100% had the right sign. So ωB97M-V missed our pass mark (tenfold, with differences under 50% off and 85% right in sign). No transition metal's rate was checked, nor the slowing at low pressure. These rates aren't in the simulation.", "Ir(cod)Cp": {"fastest_at_400_°C": "Ir(cod)Cp → Ir(cyclo[CH2CH2CHCHCH2CHCHCH])Cp + H", "doubts": ["A cyclic diene can pass its hydrogens to the metal and on to another ligand, or lose them as H2, in several steps, which the total lacks."], "log10 of a ceiling on the calculated channels' forward rate per second at 200, 300 and 400 °C": {"ωB97M-V": [-25.0, -17.6, -12.3], "PBE0-D3(BJ)": [-23.2, -16.1, -11.0], "r²SCAN-D4": [-22.3, -15.3, -10.4], "ωB97M(2)": [-25.1, -17.7, -12.4]}}, "CH3OH": {"fastest_at_400_°C": "CH3OH → CH3 + OH", "log10 of a ceiling on the calculated channels' forward rate per second at 200, 300 and 400 °C": {"ωB97M-V": [-27.2, -20.1, -15.0], "PBE0-D3(BJ)": [-26.3, -19.3, -14.4], "r²SCAN-D4": [-24.5, -17.9, -13.2], "ωB97M(2)": [-27.5, -20.3, -15.2], "CCSD(T)": [-26.8, -19.7, -14.8]}}}}, "simulated_growth": {"about": "Simulated every 25 °C. Growth is the metal's atoms a nm² in the last cycle, and counts from 0.15. It's unlimited, as in chemical vapour deposition, if it's over 30 or if a dose of the precursor by itself still deposits over a quarter as much after 200 to 1,900 s of it, on the shared steps, which lack any traps or routes that this cycle's add. That deposit may then still be changing, by tenfold or more. What one reactant deposits otherwise is named at about that share, and etching is a net loss of the metal. Such rates assume an endless supply of gas. Self-limited growth needn't be saturated, since the cycle may clear the residues that stop a reactant by itself. A window is where growth is self-limited, the metal's share of the deposit is within 9 at.% of the film's, the precursor doesn't go on depositing with its residues, and no foreign solid is named. One is named only if it's favoured at the end of every dose (in unlimited growth, of the precursor's), among the elements and the incomplete set of compounds, nearly all binary, that were calculated. The face also has to hold over one atom a nm² of each of its foreign elements, even if only in whole ligands, so a solid may be favoured within a window too. Of several, the one that gains most for each of its atoms is named, though another may be more stable. All four functionals put every checked deposition from a halide, a carbonyl or RuO4 too far uphill, by about half of its enthalpy's mean size, so a lack of growth, or etching, may be false even where they agree.", "doubt": "The precursor's carbon has no sink in the model's main runs, so any that stays shuts the face, and limits the growth by assumption. A lack of deposition by the precursor alone, or a window's upper end, is therefore no sign that it's stable. In the other limit, if its carbon can also become graphite with no barrier, which may be too easy, the precursor alone first goes on depositing at 300 °C in rev-vdW-DF2. Only bare C atoms and chains become graphite, so any other fragments can jam the face, and delay that by over 100 K.", "rev-vdW-DF2": {"outcomes": {"50 to 650 °C": "no growth of Ir, with solid C favoured"}, "°C": [100, 150, 200, 250, 300, 350, 400], "Ir in a cycle": [0, 0, 0, 0, 0, 0, 0], "Ir from the precursor alone, with no sink for its carbon": [0, 0, 0, 0, 0, 0, 0], "Ir from the precursor alone, if its residues can form solids, and its carbon graphite, with no barrier": [0, 0, 0, 0, 1.8, 3.3, 51], "C left in broken ligands by its first dose": [19, 22, 22, 22, 22, 21, 19], "at_400_°C_where_the_cycles_give_no_growth": {"left_on_each_nm2": {"CCHCHCCCHCHC*": 2.9, "C*": 0.61, "CCHCHC*": 0.11}, "most_limiting_step": "The face is still slowly filling with C, of which the doses remove less than they bring."}}, "r²SCAN+rVV10": {"outcomes": {"50 to 650 °C": "no growth of Ir, with solid C favoured"}, "°C": [100, 150, 200, 250, 300, 350, 400], "Ir in a cycle": [0, 0, 0, 0, 0, 0, 0], "Ir from the precursor alone, with no sink for its carbon": [0, 0, 0, 0, 0, 0, 0], "Ir from the precursor alone, if its residues can form solids, and its carbon graphite, with no barrier": [0, 0, 0, 0, 0.67, 0.011, 3.9], "C left in broken ligands by its first dose": [21, 22, 22, 22, 22, 22, 21], "at_400_°C_where_the_cycles_give_no_growth": {"left_on_each_nm2": {"CCHCHCCCHCHC*": 2.9, "C*": 0.35, "CCHCHC*": 0.29}, "most_limiting_step": "The face is still slowly filling with C, of which the doses remove less than they bring."}}, "optB88-vdW": {"outcomes": {"50 to 625 °C": "no growth of Ir, with solid C favoured", "650 °C": "self-limited growth, with solid C favoured"}, "°C": [100, 150, 200, 250, 300, 350, 400], "Ir in a cycle": [0, 0, 0, 0, 0, 0, 0], "Ir from the precursor alone, with no sink for its carbon": [0, 0, 0, 0, 0, 0, 0], "Ir from the precursor alone, if its residues can form solids, and its carbon graphite, with no barrier": [0, 0, 0.006, 0, 0.0053, 2.8, 24], "C left in broken ligands by its first dose": [14, 22, 22, 22, 22, 21, 20], "at_400_°C_where_the_cycles_give_no_growth": {"left_on_each_nm2": {"CCHCHCCCHCHC*": 3.2, "C*": 0.16}, "most_limiting_step": "The face is still slowly filling with C, of which the doses remove less than they bring."}}, "RPBE": {"outcomes": {"50 to 150 °C": "no growth of Ir", "175 to 650 °C": "no growth of Ir, with solid C favoured"}, "°C": [100, 150, 200, 250, 300, 350, 400], "Ir in a cycle": [0, 0, 0.0053, 0, 0, 0, 0], "Ir from the precursor alone, with no sink for its carbon": [0, 0, 0.013, 0, 0, 0, 0], "Ir from the precursor alone, if its residues can form solids, and its carbon graphite, with no barrier": [0, 0, 0.013, 0.009, 0.011, 0.016, 0.022], "still_changing_in_the_last_cycle": "225 °C", "C left in broken ligands by its first dose": [0.15, 0.24, 0.33, 0.42, 0.51, 0.63, 0.76], "at_400_°C_where_the_cycles_give_no_growth": {"left_on_each_nm2": {"C*": 6.8}}}, "rev-vdW-DF2, if every adsorbate crowds every other": {"50 to 650 °C": "no growth of Ir, with solid C favoured"}}, "one_simulated_cycle": {"about": "Cycle 100 of rev-vdW-DF2's simulation at 400 °C, on each nm². Only the largest amounts are given.", "doses": [{"dose": "Ir(cod)Cp", "gases_given_off_less_taken_up": {}, "left_after_its_purge": {"CCHCHCCCHCHC*": 2.9, "C*": 0.61, "CCHCHC*": 0.12}}, {"dose": "CH3OH", "gases_given_off_less_taken_up": {"H2(g)": 0.12, "CH3OH(g)": -0.093, "HCHO(g)": 0.068, "CO(g)": 0.025}, "left_after_its_purge": {"CCHCHCCCHCHC*": 2.9, "C*": 0.61, "CCHCHC*": 0.11}}], "atoms_still_piling_up_in_each_cycle": {"C": 0.0086, "H": 0.0054}}, "simulated_window_up_to_400_°C": {"rev-vdW-DF2": "none", "r²SCAN+rVV10": "none", "optB88-vdW": "none", "RPBE": "none", "agreement": "No functional has one.", "rev-vdW-DF2, if every adsorbate crowds every other": "none", "rev-vdW-DF2, if the steps whose tops weren't found have no barrier": "none"}}